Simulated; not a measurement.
{"formula": "Hf6MnGa2", "space_group": "P-62m", "property": "Bader charges", "method": {"name": "r²SCAN, with Bader's analysis of the density", "program": "our DFT code", "known_error": "In our tests on over 100 crystals, our DFT code's and VASP's mean charges of an element differed by 0.01 e in the median, and by about 0.3 e at most, in perchlorates, where our DFT code's match a calculation with all the electrons."}, "notes": ["Sites are numbered by element in the order of the structure's list, and are given only where an element's atoms differ by 0.05 e or more.", "A Bader charge is not an oxidation state: in a salt it's usually smaller, and in an alloy it also counts how the atoms share the space.", "Our own script averages the atoms' charges, and gives any maximum of the density on a bond between two like atoms of a non-metal or metalloid to those atoms.", "Electrons between the atoms, as in an electride, count as an atom's unless the density has a maximum there.", "The values leave out spin–orbit coupling.", "The remaining notes are on the crystal's structure and ground state.", "r²SCAN can give a metal moments that are too large, or that the real one lacks, and can choose the wrong order."], "caution": "The crystal's structure or ground state is in some doubt; see the notes after the results.", "values": {"mean_charges_e": {"Hf": 0.88, "Mn": -1.97, "Ga": -1.66}, "charges_of_unlike_sites_e": {"Hf1": 0.95, "Hf2": 0.81}, "mean_basin_volumes_Å3": {"Hf": 17.8, "Mn": 21.1, "Ga": 23.6}}, "structure": {"cell": {"a": 7.688, "c": 3.425}, "sites": [["Hf", "3f", 0.3935, 0, 0], ["Hf", "3g", 0.7421, 0, 0.5], ["Mn", "1a", 0, 0, 0], ["Ga", "2d", "1/3", "2/3", 0.5]], "relaxed_in": "r²SCAN", "starting_structure": "a calculated one from the Alexandria database"}, "ground_state": {"method": "r²SCAN", "program": "our DFT code", "energy_above_hull_meV_per_atom": 51, "magnetic_order": "antiferromagnetic", "kind_of_order_is_decided_in_this_method": false}, "notes_on_the_results": {"notes": ["The remaining notes are on the crystal's structure and ground state.", "The magnetic order is undecided, since the lowest states are too close to rank with confidence.", "Against the structure on which the magnetic orders were first compared, the lowest one's relaxation shifts atoms by up to 0.05 Å."]}, "run_times": {"this_property": ["Our DFT code, r²SCAN single point with Bader charges (18 atoms, 512 k-points, spin-polarised): 3.6 min on 16 vCPUs (AMD EPYC)."]}}